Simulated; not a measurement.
{"formula": "NiAlSn", "space_group": "F-43m", "property": "Bader charges", "method": {"name": "r²SCAN, with Bader's analysis of the density", "program": "our DFT code", "known_error": "In our tests on over 100 crystals, our DFT code's and VASP's mean charges of an element differed by 0.01 e in the median, and by about 0.3 e at most, in perchlorates, where our DFT code's match a calculation with all the electrons."}, "notes": ["A Bader charge is not an oxidation state: in a salt it's usually smaller, and in an alloy it also counts how the atoms share the space.", "Our own script averages the atoms' charges, and gives any maximum of the density on a bond between two like atoms of a non-metal or metalloid to those atoms.", "Electrons between the atoms, as in an electride, count as an atom's unless the density has a maximum there.", "The values leave out spin–orbit coupling.", "The remaining notes are on the crystal's structure and ground state.", "r²SCAN puts grey tin, the reference for Sn, about 0.1 eV per atom too far below white tin, the metal (against the real difference in Mehl et al., arXiv:2010.07168). So a metal's formation energy can be about 0.1 eV too high for each Sn atom, as our fit to measured intermetallics also finds, with a wide scatter. That changes its energy above the hull only where elemental Sn is a competing phase."], "values": {"mean_charges_e": {"Ni": -1.6, "Al": 1.62, "Sn": -0.02}, "mean_basin_volumes_Å3": {"Ni": 19.7, "Al": 9.0, "Sn": 22.5}}, "structure": {"cell": {"a": 5.893}, "sites": [["Ni", "4a", 0, 0, 0], ["Al", "4c", 0.25, 0.25, 0.25], ["Sn", "4d", 0.75, 0.75, 0.75]], "relaxed_in": "r²SCAN", "starting_structure": "a calculated one from the Open Quantum Materials Database"}, "ground_state": {"method": "r²SCAN", "program": "our DFT code", "energy_above_hull_meV_per_atom": 103, "magnetic_order": "none"}, "run_times": {"this_property": ["Our DFT code, r²SCAN single point with Bader charges (3 atoms, 16×16×16 k-mesh): 14 s on 4 vCPUs (Intel Xeon)."]}}